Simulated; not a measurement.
{"series": "Steps on Al-ended RuAl(100)", "what_changes": "the step's direction", "about": "These values are gathered from the members' own records, and the series may have further members that aren't given here. A pair of members is compared in the methods that have both. The methods disagree on it if two put it in opposite orders, each by more than any stated margin, and it's otherwise too close to tell if one is within that margin. Signs are counted likewise. A percentage is null where the mean size is within the margin. Agreement between methods doesn't show that they're right.", "quantities": [{"quantity": "the step's energy with the widest terraces calculated, in meV/Å", "methods_and_checks": ["Single points in VASP on PBEsol's structures, each stretched to the method's own bulk lattice, at 0 K and with no reconstruction. The slabs are about 18 Å thick, with 0.3 eV of smearing. The method missed our check against eight measured ratios of step energies, with a median error of 14% in r²SCAN+rVV10."], "members": [{"member": "the step along [010]", "r²SCAN+rVV10": 348.4, "PBEsol": 318.0, "RPBE": 290.4, "LDA": 315.6}, {"member": "the step along [011]", "r²SCAN+rVV10": 343.6, "PBEsol": 307.6, "RPBE": 267.4, "LDA": 308.1}], "agreement": {"margin": 3.0, "all methods": {"on_each_member's_sign": {"agree": 2, "disagree": 0}, "on_each_pair's_order": {"agree": 1, "disagree": 0}}, "PBEsol against r²SCAN+rVV10": {"on_each_member's_sign": {"agree": 2, "disagree": 0}, "on_each_pair's_order": {"agree": 1, "disagree": 0}, "mean_difference": -33.2, "mean_absolute_difference_as_percent_of_the_mean_size": 9.6, "mean_absolute_difference_in_changes_between_members_as_percent_of_their_mean_size": 116.7}, "RPBE against r²SCAN+rVV10": {"on_each_member's_sign": {"agree": 2, "disagree": 0}, "on_each_pair's_order": {"agree": 1, "disagree": 0}, "mean_difference": -67.1, "mean_absolute_difference_as_percent_of_the_mean_size": 19.4, "mean_absolute_difference_in_changes_between_members_as_percent_of_their_mean_size": 379.2}, "LDA against r²SCAN+rVV10": {"on_each_member's_sign": {"agree": 2, "disagree": 0}, "on_each_pair's_order": {"agree": 1, "disagree": 0}, "mean_difference": -34.1, "mean_absolute_difference_as_percent_of_the_mean_size": 9.9, "mean_absolute_difference_in_changes_between_members_as_percent_of_their_mean_size": 56.3}}}]}